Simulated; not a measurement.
{"formula": "SrYCuTe3", "space_group": "Cmcm", "property": "band gap", "method": {"name": "HSE06, without phonons or spin–orbit coupling, but for the values that name the coupling", "program": "dft", "known_error": "In our tests on 80 compounds of Cu or Ag, HSE06 missed the measured gap by 0.35 eV on average, and was usually too narrow."}, "notes": ["The change that spin–orbit coupling makes to the gap is from HSE06 made self-consistent with it.", "Coordinates of k are in the reciprocal axes of the conventional cell."], "values": {"band_gap_eV": 1.22, "gap_type": "indirect", "valence_top_at": "Γ", "conduction_bottom_at": "zone-boundary point k = (0, 1, 0)", "least_direct_gap_eV": 1.52, "least_direct_gap_at": "zone-boundary point k = (0, 1, 0)", "band_gap_with_spin_orbit_eV": 0.97, "least_direct_gap_with_spin_orbit_eV": 1.32}, "structure": {"cell": {"a": 4.326, "b": 14.418, "c": 11.304}, "sites": [["Sr", "4c", 0, 0.2458, 0.25], ["Y", "4a", 0, 0, 0], ["Cu", "4c", 0, 0.5297, 0.25], ["Te", "4c", 0, 0.9214, 0.25], ["Te", "8f", 0, 0.3587, 0.5659]], "relaxed_in": "r²SCAN+rVV10", "starting_structure": "a calculated one, made by putting other elements into a structure from the Materials Project or the Crystallography Open Database and relaxing it with the learned potential PET-OMat"}, "ground_state": {"method": "r²SCAN+rVV10", "program": "dft", "energy_above_hull_meV_per_atom": 0, "band_gap_eV": 0.85, "band_gap_with_spin_orbit_eV": 0.63, "magnetic_order": "none"}, "run_times": {"this_property": ["HSE06 single point with band energies (12 atoms, 81 k-points, bands at 3 k-points): 59 s on 16 vCPUs (AMD EPYC).", "HSE06 single point (12 atoms, 81 k-points): 4.0 min on 16 vCPUs (AMD EPYC).", "HSE06 single point (12 atoms, 12 k-points): 18 s on 16 vCPUs (AMD EPYC).", "HSE06+SOC single point (12 atoms, 12 k-points): 80 s on 16 vCPUs (AMD EPYC).", "Together these used 1.8 vCPU-hours."]}}